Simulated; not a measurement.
{"formula": "In7GaSn4", "space_group": "C2/m", "property": "optical response and colour of a metal", "method": {"name": "r²SCAN", "program": "dft", "known_error": "In our tests on 21 metals, its reflectance near 633 nm missed the measured one by 4 percentage points in the median, but by 19 to 28 in copper, TiN and AuAl₂, and in an earlier test by 38 in VN."}, "notes": ["The spectrum is that of independent particles, without local fields or spin–orbit coupling. The free electrons' damping isn't calculated, but taken as 0.1 eV. The transitions between bands are smeared by 0.1 eV, and their lifetimes, which would smooth peaks and dips, are left out.", "A reflectance is a flat surface's at normal incidence, and the colour is that of its mirror reflection in daylight. They and ε are means over polarisations. The film is free-standing and has that mean ε, and the sunlight is AM1.5G. The sphere is far smaller than the wavelength, and a value for a range is a mean over photon energy.", "The lowest plasmon is taken as the first energy at which ε₁ rises through zero with an ε₂ under 2, or under 5 if that zero is sharp. The strongest peak of energy loss can lie far higher. Over 8 eV ε₁ often grazes zero, so the plasmon can be many eV wide, and another zero could have counted. Its energy hasn't been tested against measurement.", "The remaining notes are on the crystal's structure and ground state.", "r²SCAN puts grey tin, the reference for Sn, about 0.1 eV per atom too far below white tin, the metal (against the real difference in Mehl et al., arXiv:2010.07168). So a metal's formation energy can be about 0.1 eV too high for each Sn atom, as our fit to measured intermetallics also finds, with a wide scatter. That changes its energy above the hull only where elemental Sn is a competing phase."], "values": {"unscreened_plasma_energy_of_free_electrons_eV": 6.22, "least_unscreened_plasma_energy_over_polarisations_eV": 5.57, "polarisation_of_plasmon_and_onset": "in the direction in which the crystal conducts best", "lowest_plasmon_eV": 11.93, "interband_onset_eV": null, "reflectance_percent": {"450 nm": 83, "550 nm": 83, "633 nm": 83, "650 nm": 82}, "permittivity_at_633_nm": {"ε1": -31, "ε2": 22}, "interband_ε2": {"0.5 eV": 184, "0.75 eV": 112, "1 eV": 70, "1.25 eV": 48, "1.5 eV": 34, "2 eV": 21, "3 eV": 7.4, "5 eV": 2.2}, "plasmonic_quality_−ε1/ε2_at_633_nm": 1.4, "colour_CIELAB": {"L*": 93, "a*": 0, "b*": 0, "C*": 0}, "sunlight_absorbed_by_an_opaque_piece_percent": 16, "daylight_through_a_10_nm_film_percent": 15, "width_of_hyperbolic_range_eV": 0.0, "absorption_of_a_small_sphere_in_water_um2_per_um3": {"400 to 700 nm": 6.6, "700 to 1350 nm": 1.5}, "mean_interband_ε2_from_800_to_2500_nm": 81}, "structure": {"cell": {"a": 14.052, "b": 5.562, "c": 10.069, "beta": 122.63}, "sites": [["In", "2a", 0, 0, 0], ["In", "4i", 0.1535, 0, 0.5403], ["In", "4i", 0.324, 0, 0.0706], ["In", "4i", 0.4101, 0, 0.6663], ["Ga", "2b", 0, 0.5, 0], ["Sn", "4i", 0.0797, 0, 0.7663], ["Sn", "4i", 0.2449, 0, 0.3035]], "relaxed_in": "r²SCAN", "starting_structure": "a calculated one from the Alexandria database"}, "ground_state": {"method": "r²SCAN", "program": "dft", "energy_above_hull_meV_per_atom": 108, "magnetic_order": "none"}, "notes_on_the_results": {"notes": ["The free electrons' plasma energy is 6.22 eV (6.9 along b, 6.2 at 12° from a and 5.6 at 20° from c). The plasmon is given for light polarised in the direction in which the crystal conducts best. With the transitions between bands, the lowest plasmon lies at 11.93 eV, where that polarisation's ε₁ rises through zero and ε₂, with the free electrons' part, is 0.18.", "For light polarised in the direction in which the crystal conducts best, the ε₂ of the transitions between bands is already over 1 at 0.3 eV, the lowest energy that is looked at, so no onset is given. A clear window, in which it stays under 1 just above the plasmon, is looked for only where the plasmon lies under 5 eV.", "At 633 nm, depending on the polarisation, the reflectance runs from 81 to 85%, a contrast of 4 points.", "The absorption of a small sphere of it in water has no strong, clear peak between 0.5 and 5 eV, but rises to 124 μm² per μm³ by 5 eV. The sphere's plasmon needs ε₁ near −3.5 and a small ε₂."]}, "run_times": {"this_property": ["r²SCAN single point with independent-particle optics (12 atoms, 192 k-points, 96-point k-mesh for the optics, 174 bands, k·p interpolation between the k-points): 61 s on 16 vCPUs (Intel Xeon)."]}}